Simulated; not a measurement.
{"formula": "FeCo2Pt8", "space_group": "C2/m", "property": "relaxed structure and formation energy", "method": {"name": "r²SCAN", "program": "our DFT code", "known_error": "On magnetic metals in our tests, it missed measured formation enthalpies by 0.08 eV per atom and volumes by 2% on average. Its competing phases and elements may have used any of our builds. Put on one zero, their energies agreed within 0.13 meV per atom in nine of ten, but about one magnetic run in fifty ended in another state."}, "notes": ["A learned potential took the relaxation's first steps, and DFT finished it. No distortion of lower symmetry was looked for, except any that an order of spins or orbitals brings, so the crystal may be unstable against one.", "The values with spin–orbit coupling rest on a further run, with no atom moved and the spins started along c. All the others leave it out. In our tests on six compounds, our DFT code and VASP differed by 0.01 eV per atom on average in the coupling's effect on the formation energy.", "The hull is built from a list of measured and predicted phases of these elements, in the same method. Most of those were relaxed by a learned potential and then loosely by DFT, which in a few left the potential's cell as it was.", "In our tests the cohesive energies of 22 transition metals missed by 0.4 eV per atom on average, and a compound carries its elements' errors in proportion.", "The states at the Fermi level are averaged over about 0.1 eV.", "A label such as Pt1 counts that element's sites, in the structure's order.", "The formation energy is relative to ferromagnetic bcc Fe, ferromagnetic fcc Co (lower in r²SCAN than its usual form) and fcc Pt.", "Our list of phases has no other structure of this formula, so none was compared.", "r²SCAN puts the magnetic metals Cr, Fe and Co too low in energy beside many of their compounds, so one that has been made can seem unstable, most of all where that element is among its competing phases. In our tests, the formation energies of CoSb, Co₂P, Zr₂Co, HfCo₂, FeGe, FeSi and Cr₃Si lay about 0.1 to 0.2 eV per atom above measured ones, but those of Pt's alloys with Cr or Fe (CrPt₃, FePt, FePt₃ and Fe₃Pt) lay about as far below.", "r²SCAN can give a metal moments that are too large, or that the real one lacks, and can choose the wrong order."], "structure": {"cell": {"a": 13.941, "b": 3.883, "c": 6.082, "beta": 105.09}, "sites": [["Fe", "2a", 0, 0, 0], ["Co", "4i", 0.2737, 0, 0.3682], ["Pt", "4i", 0.0971, 0, 0.452], ["Pt", "4i", 0.181, 0, 0.9165], ["Pt", "4i", 0.3601, 0, 0.8094], ["Pt", "4i", 0.4533, 0, 0.2697]], "relaxed_in": "r²SCAN", "before_relaxation": {"source": "a calculated one from the Alexandria database", "space_group": "C2/m", "cell": {"a": 14.002, "b": 3.892, "c": 6.159, "beta": 105.55}, "sites": [["Fe", "2a", 0, 0, 0], ["Co", "4i", 0.2743, 0, 0.3715], ["Pt", "4i", 0.0974, 0, 0.4522], ["Pt", "4i", 0.1818, 0, 0.9161], ["Pt", "4i", 0.361, 0, 0.8094], ["Pt", "4i", 0.4531, 0, 0.2697]]}}, "values": {"formation_energy_eV_per_atom": -0.165, "energy_above_hull_meV_per_atom": 34, "cohesive_energy_eV_per_atom": 5.58, "band_gap_eV": 0.0, "states_at_fermi_level_per_eV_per_atom": 0.78, "unenhanced_sommerfeld_coefficient_mJ_per_K2_per_mol_of_atoms": 1.83, "density_g_per_cm3": 18.12, "volume_Å3_per_atom": 14.45, "magnetic_order": "ferromagnetic", "kind_of_order_is_decided_in_this_method": true, "net_moment_μB_per_formula_unit": 10.28, "formation_energy_with_spin_orbit_eV_per_atom": -0.15, "band_gap_with_spin_orbit_eV": 0.0, "states_at_fermi_level_with_spin_orbit_per_eV_per_atom": 0.79, "dimensions_of_bonding": 3, "is_polar": false, "nearest_neighbours_Å": {"Co–Pt": 2.64, "Fe–Pt": 2.7}, "neighbours": {"Fe": "12 Pt (2 at 2.70, 6 at 2.73 and 4 at 2.78 Å) [cuboctahedron]", "Co": "10 Pt at 2.64 to 2.78 Å and 2 Co at 2.71 Å [cuboctahedron]", "Pt1": "3 Co (1 at 2.64 and 2 at 2.68 Å), 8 Pt at 2.67 to 2.91 Å and 1 Fe at 2.73 Å [cuboctahedron]", "Pt2": "1 Fe at 2.70 Å, 3 Co (1 at 2.71 and 2 at 2.78 Å) and 8 Pt at 2.72 to 2.76 Å [cuboctahedron]", "Pt3": "3 Co (1 at 2.64 and 2 at 2.71 Å), 7 Pt at 2.67 to 2.77 Å and 2 Fe at 2.78 Å [cuboctahedron]", "Pt4": "1 Co at 2.72 Å, 2 Fe at 2.73 Å and 9 Pt at 2.73 to 2.80 Å [cuboctahedron]"}, "shortest_distances_of_other_pairs_Å": {"Fe–Fe": 3.88, "Fe–Co": 3.89}, "lowest_mixture_of_other_formulas": [{"formula": "FeCo5Pt12", "space_group": "Cmmm", "share_of_atoms": 0.545, "formation_energy_eV_per_atom": -0.19, "structure_is_by_analogy": true}, {"formula": "FePt5", "space_group": "Cmmm", "share_of_atoms": 0.364, "formation_energy_eV_per_atom": -0.225, "structure_is_from": "OQMD"}, {"formula": "CoPt2", "space_group": "I4/mmm", "share_of_atoms": 0.091, "formation_energy_eV_per_atom": -0.152, "structure_is_from": "Alexandria"}], "energy_above_that_mixture_meV_per_atom": 34}, "run_times": {"relaxation_and_ground_state": ["The learned potential PET-OMat, first guess at the structure, which DFT may not use (11 atoms): 7 s on 4 vCPUs (Intel Xeon).", "Our DFT code, r²SCAN single point, 2 runs (11 atoms): 19 s (336 k-points, light settings) and 21 s (72 k-points, spin-polarised) on 4 vCPUs (AMD EPYC).", "Our DFT code, r²SCAN single point, 19 runs (spin-polarised): from 12 s (11 atoms, 336 k-points, light settings) to 99 s (44 atoms, 96 k-points, light settings) on 16 vCPUs (AMD EPYC), summing to 12 min.", "Our DFT code, r²SCAN relaxation, 2 runs (spin-polarised): 25 s (11 atoms, 240 k-points, 6 steps) and 65 s (22 atoms, 120 k-points, 5 steps) on 16 vCPUs (AMD EPYC).", "Our DFT code, r²SCAN single point (11 atoms, 336 k-points, spin-polarised, light settings): 56 s on 16 vCPUs (AMD EPYC).", "Our DFT code, r²SCAN single point with band energies (11 atoms, 600 k-points, bands at 404 k-points, spin-polarised): 57 s on 16 vCPUs (AMD EPYC).", "Our DFT code, r²SCAN single point with density of states (11 atoms, 135 k-points, 1,080-point k-mesh for the density of states, spin-polarised): 24 s on 16 vCPUs (AMD EPYC).", "Our DFT code, r²SCAN+SOC single point with density of states (11 atoms, 135 k-points, 1,080-point k-mesh for the density of states): 2.0 min on 16 vCPUs (AMD EPYC).", "Together these used 4.9 vCPU-hours."]}}